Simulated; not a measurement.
{"property": "core-level binding energies and their shifts (XPS)", "surface": "hydroxylated α-Al₂O₃(0001), with 5.1 terminal OH and 5.1 bridging OH per nm²", "species": "HNMe2 (dimethylamine), after a reaction on the surface. It has become C2H8N (with H from the slab, with no bond to the surface). Within the slab 1 O–H bond opened.", "structure_from": "r²SCAN+rVV10 in our DFT code relaxed it, after a search with a learned potential. That search was for the whole adsorbate and met this product on the way, so other products may lie lower, and the barrier to it wasn't calculated. In that functional it lies at -1.95 eV from the clean slab and the free adsorbate.", "series": ["Core levels of the products of the adsorption of HNMe2 on α-Al₂O₃(0001), changing how the surface is ended"], "slab": "The slab was cut from the bulk crystal, with 4 Al–O₃–Al layers, of which the lowest is held. Water was split on it, at places that were sought with the learned potential PET-MAD and ranked in r²SCAN+rVV10. Its back has the same ending, which is held too. Here its cell has 35 H, 98 O, 56 Al, 2 C and N in all, on 1.37 nm², which makes 0.73 of the added species per nm².", "definition": "A binding energy is the energy that takes one electron out of that atom's core shell, with the other electrons relaxed and the nuclei held, as in the main line of an X-ray photoelectron spectrum (XPS). It counts from the clean face's vacuum level, with the substrate's own lines held where they are on the clean face, as spectra are aligned in practice. A measured spectrum counts from the sample's Fermi level, and so lies several eV lower, so it's the distances between the lines here, the substrate's included, that compare with one. A shift is this line less the other, so that a positive one is a higher binding energy. Its initial-state part is the change in the depth of the shell's Kohn–Sham level without a hole, and its final-state part is the rest, which is negative where the hole is better screened. Satellites, multiplets and vibrations are left out.", "method": "Plane-wave PAW DFT in VASP 6.6.1, in r²SCAN, HSE06 and PBEsol, all on that one structure, with a cutoff of 450 eV, real-space projectors, Gaussian smearing of 0.05 eV, the Γ point, and the Coulomb kernel cut off across the vacuum. The PAW files are H, O, Al_GW, C and N_GW. Each energy is the difference of two self-consistent total energies, with and without the hole (ΔSCF). The hole is spherical and has no spin, and the rest of the core is frozen. The runs have no spin. The electron leaves the slab. Our own classical correction turns the thin slab, with a hole in every cell, into a thick solid with one hole. It treats the hole as a charge in a layered dielectric (after Komsa and Pasquarello, Phys. Rev. Lett. 110, 095505, 2013), whose permittivity is the slab's own answer to a field in r²SCAN. With a hole the bands' fillings are held, with few or no empty bands, so VASP's warnings of too few bands and of their order are expected. The energy is minimised until a step gains under 3 meV, or for at most 16 steps (twice, if those still gain over 30), in PBEsol from the ground state's orbitals, and then in each other functional from the last one's. That aims at the state which grows out of the ground state, though where the hole pulls an empty level down, electrons can drift into it. Charges are Bader's, from critic2, and count the hole's own. They're only a rough guide to a shift, since a hole makes its atom's basin swell, and the border between two atoms of one element moves easily. So a species' gain of Bader electrons overstates what the hole draws from the slab, most of all where its atom is bonded to the surface. A bond here is a distance within about 0.4 Å of the sum of two covalent radii.", "scale": "The calculation gives only differences, so each functional is made to match one measured line of each element, which no shift depends on: N 1s at 405.52 eV in NH3 gas (as given by Jana and Herbert, 2023); C 1s at 290.84 eV in CH4 gas (as given by Wang and Chong, 2025); O 1s at 539.9 eV in H2O gas (as given by Ozaki et al., 2016); Al 2p3/2 at 72.7 eV from the Fermi level in aluminium (as given by Preobrajenski et al., 2021), with HSE06 made to match r²SCAN on AlCl3 gas instead. ", "known_errors": "Our lab check was on OH, water and small molecules on oxides, half of them on TiO₂. r²SCAN missed 14 measured shifts between two lines of one element in one sample by 0.30 eV on average, or 11% of their mean size (HSE06 by 0.31 eV and PBEsol by 0.29 eV), and by 1.1 at most, and had the right sign in 14 of the 14 of 0.2 eV or more. It missed 4 distances between lines of unlike elements by 0.34 eV on average, or 0.16% (HSE06 by 0.26 eV and PBEsol by 0.53 eV), and by 0.5 at most. That met our own marks. The scale of Al is set in a metallic crystal, and carries over to other materials less well. On such scales r²SCAN's binding energies of gases were off from measurements by -0.1 to +0.1 eV for Sn, -1.2 to -0.3 eV for Ti, -1.1 to -0.3 eV for Cr, +0.3 to +0.4 eV for Fe and +0.2 to +0.9 eV for Co (at most 0.3%), and no other element was tested. A distance between such a line and another element's has that error too, and shifts between like compounds should be surer. On the molecules by which we chose the PAW files, r²SCAN's shifts differed on average from those of all-electron PySCF, whose whole core relaxes, by 0.04 eV for N (1%; 8 molecules; 0.02 eV in the final-state part alone), 0.05 eV for C (1%; 10 molecules; 0.03 eV in the final-state part alone), 0.03 eV for O (2%; 8 molecules; 0.05 eV in the final-state part alone) and 0.15 eV for Al (6%; 6 molecules; 0.09 eV in the final-state part alone). In tests on a few insulators and semiconductors, a line moved by 0.03 eV on average and 0.16 at most with the holes twice as far apart, at the same coverage (21 holes, in PBEsol); by 0.03 eV on average and 0.10 at most with a thicker slab (9 holes, in PBEsol); by 0.01 eV on average and 0.08 at most with a finer k-mesh (15 holes, in PBEsol); by 0.03 eV on average and 0.13 at most with a cutoff of 600 eV and exact projectors (9 holes, in r²SCAN). Between our thin slabs of one compound, the distance of the substrate's own lines from each other varies by up to about 0.4 eV (0.7 in SrTiO₃). No shift of a surface species from a free molecule was checked against measurements, and such a one also has the error of the face's vacuum level. The lines are for this coverage, and include the field of the species in the other cells. In three PBEsol tests outside metals, a quarter of the coverage moved a line by 0.14 to 0.37 eV, or 14 to 27% of the species' change to the vacuum level. A line also depends on its structure: bonds 0.02 Å shorter moved one molecule's Hf 4f by 0.22 eV.", "substrate": {"about": "Its own lines are of a hole on one atom near the clean slab's middle, which is only 6 Å under its outermost atoms, moved by their initial-state shifts to the mean of that element's atoms there.", "binding_energy_eV": {"Al 2p3/2": {"r²SCAN": 79.81, "HSE06": 79.76, "PBEsol": 79.46}, "O 1s": {"r²SCAN": 536.52, "HSE06": 536.49, "PBEsol": 536.51}}, "electronic_permittivity_in_the_slab's_middle_in_r²SCAN": 3.1, "change_of_the_vacuum_level_from_the_clean_face's_in_r²SCAN_eV": -1.45}, "lines": [{"line": "N 1s", "atom": "N1", "which_is": "N in C2H8N (which has no bond to the surface), bonded to 2 H and 2 C", "atoms_like_it_with_itself": 1, "bond_lengths_ang": {"H": [1.05, 1.06], "C": [1.48, 1.48]}, "hydrogen_bonds": ["donated to O, 1.61 Å from the H", "donated to O, 1.69 Å from the H"], "height_over_the_clean_face's_outermost_heavy_atom_ang": 1.2, "binding_energy_eV": {"r²SCAN": 407.49, "HSE06": 407.63, "PBEsol": 407.42}, "shifts": [{"from": "free HNMe2's N bonded to H and 2 C", "eV": {"r²SCAN": 2.63, "HSE06": 2.75, "PBEsol": 2.45}, "initial-state_part_in_r²SCAN_eV": 3.68, "final-state_part_in_r²SCAN_eV": -1.05}], "in_r²SCAN": {"bader_charge_without_and_with_the_hole_e": [-1.22, -1.23], "species'_gain_of_bader_electrons_with_the_hole": 0.15, "correction_for_the_hole's_images_already_included_eV": 2.82}}, {"line": "C 1s", "atom": "C2", "which_is": "C in C2H8N (which has no bond to the surface), bonded to 3 H and N", "atoms_like_it_with_itself": 2, "bond_lengths_ang": {"H": [1.09, 1.09, 1.09], "N": [1.48]}, "height_over_the_clean_face's_outermost_heavy_atom_ang": 2.0, "binding_energy_eV": {"r²SCAN": 292.56, "HSE06": 292.65, "PBEsol": 292.42}, "shifts": [{"from": "free HNMe2's C bonded to 3 H and N", "eV": {"r²SCAN": 1.15, "HSE06": 1.23, "PBEsol": 1.01}, "initial-state_part_in_r²SCAN_eV": 1.97, "final-state_part_in_r²SCAN_eV": -0.82}], "in_r²SCAN": {"bader_charge_without_and_with_the_hole_e": [0.38, -0.76], "species'_gain_of_bader_electrons_with_the_hole": 0.09, "range_of_the_like_atoms'_initial-state_shifts_from_this_one_eV": [0.0, 0.19], "correction_for_the_hole's_images_already_included_eV": 2.9}}, {"line": "O 1s", "atom": "O3", "which_is": "surface O bonded to 3 Al", "atoms_like_it_with_itself": 1, "bond_lengths_ang": {"Al": [1.74, 1.8, 1.87]}, "height_over_the_clean_face's_outermost_heavy_atom_ang": -2.4, "binding_energy_eV": {"r²SCAN": 536.02, "HSE06": 535.99, "PBEsol": 536.04}, "shifts": [{"from": "the substrate's own line", "eV": {"r²SCAN": -0.5, "HSE06": -0.49, "PBEsol": -0.47}, "initial-state_part_in_r²SCAN_eV": -0.75, "final-state_part_in_r²SCAN_eV": 0.25}], "in_r²SCAN": {"bader_charge_without_and_with_the_hole_e": [-1.66, -0.93], "correction_for_the_hole's_images_already_included_eV": 2.39}}], "agreement_of_the_functionals": {"shifts_whose_sign_they_agree_on": 3, "shifts_whose_sign_they_disagree_on": 0, "their_mean_span": "0.18 eV, or 13% of the shifts' mean size"}, "clean_face's_top_atoms'_binding_energies_in_r²SCAN_eV": ["O bonded to H and Al, 0.0 Å deep: 537.04", "O bonded to H and 3 Al, 2.2 Å deep: 539.09", "O bonded to 3 Al, 2.4 Å deep: 536.26"], "structure": {"about": "In Å, with z along the outward normal. The atoms with lines are numbered, and the rest of the species and the slab's nearest atoms follow.", "cell_ang": [[12.576, 0.0, 0.0], [-6.288, 10.891, 0.0], [0.0, 0.0, 25.0]], "atoms": ["N1 0.00 0.00 0.00", "C2 -0.80 0.98 0.77", "O3 0.50 0.28 -3.60", "H 0.69 0.53 -0.61", "C 0.79 -0.93 0.83", "H -1.35 1.61 0.08", "H -1.49 0.44 1.42", "H -0.13 1.58 1.37", "H -0.65 -0.58 -0.58", "H 1.35 -1.60 0.17", "H 0.12 -1.51 1.46", "H 1.48 -0.36 1.45", "O 1.91 1.35 -1.27", "O -1.72 -1.73 -1.21", "Al 1.78 1.32 -3.04", "Al 0.89 -1.24 -4.46", "Al -0.92 0.83 -4.70", "H 2.75 1.01 -0.95", "H -1.53 -2.59 -0.82", "O -2.64 2.98 -1.21", "O 2.72 -3.13 -1.22", "O -0.52 -0.74 -5.76", "O -2.09 -0.14 -3.60", "O -1.15 2.35 -3.59", "O 1.96 -0.27 -5.77", "O -0.23 -2.37 -3.63", "O 0.22 2.00 -5.77", "O 2.46 -1.70 -3.66", "Al -1.66 -1.67 -2.95", "H -3.20 3.61 -0.75", "O 3.33 0.76 -3.65", "O 1.55 2.96 -3.64", "H 3.31 -3.66 -0.69", "Al 0.00 3.37 -4.49", "Al 3.50 -0.69 -4.85", "Al 1.75 1.37 -6.58"]}, "run_times": ["the ground state of a slab in VASP, in PBEsol and then r²SCAN and then HSE06, with its answer to a field (192 atoms): 2,165 s on 16 vCPUs (AMD EPYC).", "a core hole of a slab in VASP, in PBEsol and then r²SCAN and then HSE06, 3 runs (192 atoms): 1,408 to 1,653 s each on 16 vCPUs (AMD EPYC, Intel Xeon)."]}